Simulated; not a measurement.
{"formula": "Ba2UNpO6", "space_group": "C2/m", "property": "magnetic ground state among collinear orders", "method": {"name": "r²SCAN+U (U = 1 eV on uranium and 1 eV on Np)", "program": "dft", "known_error": "Our tests don't give its error for the magnetic order of a compound of Np or Pu, and it can choose the wrong order, or give one to a crystal that really has none."}, "notes": ["The moments are spins alone, and a site's is that within a sphere whose radius is about 0.4 of its atom's shortest bond.", "A label such as O1 counts that element's sites, in the structure's order.", "The values with spin–orbit coupling rest on a further run, with no atom moved and the spins started along c. All the others leave it out. A small change in an actinide's spin doesn't show that the coupling matters little.", "The moments on uranium and neptunium are the spins alone, without the orbital moment, which opposes the spin and is usually as large or larger. The real moments on uranium and neptunium, and their order, may be quite different, or they may vanish.", "In our tests on UO₂, CeO₂ and CeF₃, the gap in r²SCAN+U was about 1 to 3 eV too narrow (against the measured gaps in Chen and Kaltsoyannis, J. Phys. Chem. C 126, 11426, 2022; Lukens et al., Chemical Science, 2023; and Itoh et al., Journal of Luminescence, 2009).", "With spin–orbit coupling a gap in r²SCAN+U is usually too narrow, so it needn't be nearer the real one than the gap without."], "caution": "Some of these results are doubtful; see the notes after them.", "values": {"magnetic_order": "antiferromagnetic", "kind_of_order_is_decided_in_this_method": true, "net_moment_μB_per_formula_unit": 0.0, "site_moments_μB": {"U": [1.66, -1.66], "Np": [2.61, -2.61], "O1": [0.03, -0.03]}, "with_spin_orbit": {"sizes_of_spin_moments_μB": {"U": 1.56, "Np": 2.48}}, "without_it_on_the_same_k_points": {"sizes_of_spin_moments_μB": {"U": 1.66, "Np": 2.61}}, "list_of_orders": [{"order": "the ground state's order (spins opposed in none of the Np–U pairs at 4.39 Å, all at 4.43 Å, 2/3 of the U–U pairs at 6.23 Å, all at 6.25 Å and none at 6.30 Å)", "energy_meV_per_magnetic_atom": -0.7}, {"order": "spins opposed in none of the Np–U pairs at 4.39 Å, half at 4.43 Å, 2/3 of the U–U pairs at 6.23 Å, half at 6.25 Å and all at 6.30 Å", "energy_meV_per_magnetic_atom": -0.4}, {"order": "parallel spins", "energy_meV_per_magnetic_atom": 0}, {"order": "Np opposed to U (spins opposed in all of the Np–U pairs at 4.39 Å, all at 4.43 Å, none of the U–U pairs at 6.23 Å, none at 6.25 Å and none at 6.30 Å)", "energy_meV_per_magnetic_atom": 0.7}]}, "structure": {"cell": {"a": 10.772, "b": 6.233, "c": 6.297, "beta": 125.41}, "sites": [["Ba", "4i", 0.2486, 0, 0.738], ["U", "2a", 0, 0, 0], ["Np", "2d", 0, 0.5, 0.5], ["O", "4i", 0.2501, 0, 0.1666], ["O", "8j", 0.0482, 0.2494, 0.3003]], "relaxed_in": "r²SCAN+U (U = 1 eV on uranium and 1 eV on Np)", "starting_structure": "a calculated one from the Alexandria database"}, "ground_state": {"method": "r²SCAN+U", "program": "dft", "energy_above_hull_meV_per_atom": 0}, "notes_on_the_results": {"notes": ["By their coarse meshes of k-points, the list's energies can be several meV off.", "The crystal's relaxation began in space group I4/m with 10 atoms in the primitive cell, and didn't keep that symmetry.", "Spins are parallel out to 4.39 Å, and opposed in all of the Np–U pairs at 4.43 Å and in 2/3 of the Np–Np pairs at 6.23 Å. The spins form alternating (1 0 −1) layers, 3.1 Å apart. The pairs that O bridges at over 140° are Np–O–U at 4.39 Å (153°), all parallel; and Np–O–U at 4.43 Å (158°), all opposed.", "This is the lowest state found from ten collinear starts. The list's distances and energies, per U or Np atom, are from rougher runs with fewer k-points, on the structure relaxed from parallel spins. With the two compared states relaxed and with the full k-points, this state lies 0.7 meV per U or Np atom below parallel spins. The list leaves out further states, from +0.2 up.", "The electrons with a U may settle in several states, and this is the lowest that a search found in this cell. The orbitals with a U have less symmetry than the starting structure, and the atoms were free to follow. An order of f orbitals can distort a crystal far more here than it really does."]}}